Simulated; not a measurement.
{"formula": "SnP2Se3S3", "space_group": "R3", "property": "second-order optical susceptibility", "method": {"name": "r²SCAN perturbation theory to third order, for the electrons at low frequency with the ions held, on the structure from r²SCAN+rVV10", "program": "The DFT code, with our own scripts for the figures over directions", "known_error": "In our tests on CdTe, ZnGeP₂, GaAs and ZnO, whose gaps in r²SCAN are under 1.5 eV, the largest entries were 1.2, 1.2, 1.35 and 3.2 times those measured with infrared light (ZnO's by Zu et al., arXiv:2304.14532), and a smaller entry was far rougher."}, "notes": ["The response has local fields but no excitons, and keeps r²SCAN's own gap, which is about 1.2 eV on its k-mesh, though a mesh can miss the band edges.", "d is half of χ⁽²⁾, in Voigt's notation with x along a and z along c. Symmetry, and Kleinman's at low frequency, gives the entries that aren't listed, and all change sign in the inverted crystal.", "A powder's d is Kurtz and Perry's root mean square over orientations, which ignores phase matching. The largest d is a size, without its sign.", "Where a cation has a lone pair, as Pb, Bi and Sn can, r²SCAN can greatly overstate the polar distortion, as it did in PbTiO₃ and Sn₂P₂S₆.", "The values leave out spin–orbit coupling."], "caution": "The crystal's structure or ground state is in some doubt; see the notes after the results.", "structure": {"cell": {"a": 6.201, "c": 19.851}, "sites": [["Sn", "3a", 0, 0, 0], ["P", "3a", 0, 0, 0.2784], ["P", "3a", 0, 0, 0.3908], ["Se", "9b", 0.002, 0.3275, 0.7542], ["S", "9b", 0.0284, 0.6873, 0.917]], "relaxed_in": "r²SCAN+rVV10", "starting_structure": "a calculated one, made by putting other elements into a structure from the Materials Project or the Crystallography Open Database and relaxing it with the learned potential PET-OMat"}, "values": {"powder_d_pm_per_V": 49.8, "largest_d_with_pump_and_harmonic_polarised_alike_pm_per_V": 70.3, "light_polarised_for_that_d": "at θ = 87° from z and φ = −19° from x", "d_pm_per_V": {"d22": 58.5, "d11": 38.5, "d33": -29.4, "d31": 3.88}, "refractive_indices_for_light_polarised": {"across c": 2.915, "along c": 2.286}, "miller_ratio_pm_per_V": 0.189}, "ground_state": {"method": "r²SCAN+rVV10", "program": "dft", "energy_above_hull_meV_per_atom": 8, "magnetic_order": "none"}, "notes_on_the_results": {"notes": ["Miller's ratio is the powder's d over the cube of the mean linear susceptibility. The run bounds its own numerical error at 0.01 pm/V in an entry of d.", "The remaining notes are on the crystal's structure and ground state.", "At its size, the gap in r²SCAN+rVV10 is typically 20 to 40% too narrow, by our tests, and can be under half the real one."]}, "run_times": {"this_property": ["r²SCAN DFPT Raman tensors and χ⁽²⁾ with their ground state (9 atoms, 4×4×4 k-mesh, 8×8×8 k-mesh for the density and further k-points of its own for the field's response): 9.9 min on 16 vCPUs (AMD EPYC)."]}}